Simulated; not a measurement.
{"formula": "CaScAlSiO6", "space_group": "C2", "property": "lattice thermal conductivity", "of": {"temperature_K": 300}, "method": {"name": "the phonons' Boltzmann equation with three-phonon, four-phonon and isotope scattering, and wave-like tunnelling between branches, on forces from r²SCAN", "program": "The DFT code, phono3py 4.13 and FourPhonon 1.3, with our own scripts for the force constants", "known_error": "In our test of r²SCAN near 300 K on 44 crystals that are bonded in three dimensions, it lay typically 13% above single crystals' measured values and 50% above polycrystals', and one in ten was off by a factor of 2."}, "notes": ["The crystal is taken as perfectly ordered, and any mixing of its elements on one kind of site, as in a solid solution, would usually lower the conductivity, and greatly if their masses differ widely.", "The conductivity is a mean over directions, for the perfect lattice as it is at 0 K, whether or not that survives to this temperature.", "The force constants were fitted to the forces in 142 randomly displaced supercells, with Born charges found by perturbation theory with r²SCAN.", "The strongest bonds set the cubic forces' share, which says little of a loosely held atom.", "The carriers' medians are weighted by the heat that each mode carries, and that of the free path needn't be the product of the other two. These medians follow whichever modes still carry the heat, so more scattering can raise them.", "Branches are counted from the lowest at each wavevector.", "The phonons' mesh has 350 wavevectors, and a listed mode's share of the heat is that of all its equivalent wavevectors together. The modes nearest Γ also stand for the longer waves that the mesh misses, so their shares, and those of the lowest frequencies, depend on the mesh.", "Tunnelling between branches is in the conductivity, and is left out of the shares of the heat and of the medians.", "An element's sites are numbered in the order in which the structure lists them.", "Wavevectors q are in the reciprocal axes of the conventional cell.", "The remaining notes are on the crystal's structure and ground state.", "The gap in r²SCAN is typically 20 to 30% too narrow, by our tests."], "values": {"conductivity_W_per_m_K": 6.0, "conductivity_by_axis_W_per_m_K": {"a": 5.4, "b": 5.1, "c": 7.1}, "principal_conductivities_W_per_m_K": [5.1, 5.4, 7.5], "isotopically_pure_conductivity_W_per_m_K": 6.0, "conductivity_in_100_nm_grains_W_per_m_K": 4.4, "conductivity_by_axis_within_one_100_nm_grain_W_per_m_K": {"a": 3.7, "b": 3.6, "c": 5.7}, "frequency_below_which_heat_is_carried_in_100_nm_grains_cm-1": {"50%": 107, "90%": 277}, "percent_of_heat_by_the_lowest_three_branches_in_100_nm_grains": 59, "lattice_thermal_diffusivity_mm2_per_s": 2.5, "isochoric_heat_capacity_MJ_per_m3_K": 2.43, "heat_carriers": {"median_free_path_nm": 30, "median_speed_km_per_s": 3.9, "median_lifetime_ps": 6.1, "percent_of_heat_capacity_that_carries_half_the_heat": 0.74}, "frequency_below_which_heat_is_carried_cm-1": {"50%": 82, "90%": 232}, "percent_of_heat_by_frequency_cm-1": {"0 to 50": 20, "50 to 100": 41, "100 to 150": 15, "150 to 200": 11, "200 to 250": 5, "250 to 300": 3, "300 to 350": 1, "over 350": 5}, "percent_of_heat_by_branch": {"1": 22, "2": 26, "3": 21, "4": 4, "5": 2, "6": 2, "7 to 60": 22}, "modes_that_carry_the_most_heat": [{"branch": 3, "at": "q = (1/5, 0, 0)", "equivalent_wavevectors": 2, "frequency_cm-1": 56, "speed_km_per_s": 7.8, "lifetime_ps": 30, "percent_of_heat": 5.4}, {"branch": 1, "at": "q = (1/5, 1/5, 0)", "equivalent_wavevectors": 4, "frequency_cm-1": 40, "speed_km_per_s": 3.9, "lifetime_ps": 43, "percent_of_heat": 3.6}, {"branch": 3, "at": "q = (0, 0, 1/7)", "equivalent_wavevectors": 2, "frequency_cm-1": 81, "speed_km_per_s": 8.6, "lifetime_ps": 11, "percent_of_heat": 3.2}, {"branch": 3, "at": "q = (0, 1/5, 0)", "equivalent_wavevectors": 2, "frequency_cm-1": 55, "speed_km_per_s": 7.3, "lifetime_ps": 18, "percent_of_heat": 3.1}, {"branch": 2, "at": "q = (0, 1/5, 0)", "equivalent_wavevectors": 2, "frequency_cm-1": 36, "speed_km_per_s": 4.8, "lifetime_ps": 36, "percent_of_heat": 2.7}, {"branch": 3, "at": "q = (1/5, 1/5, 0)", "equivalent_wavevectors": 4, "frequency_cm-1": 81, "speed_km_per_s": 7.2, "lifetime_ps": 7.3, "percent_of_heat": 2.1}, {"branch": 2, "at": "q = (1/5, 1/5, −1/7)", "equivalent_wavevectors": 4, "frequency_cm-1": 61, "speed_km_per_s": 4.7, "lifetime_ps": 15, "percent_of_heat": 1.9}, {"branch": 2, "at": "q = (1/5, 0, −1/7)", "equivalent_wavevectors": 2, "frequency_cm-1": 48, "speed_km_per_s": 4.8, "lifetime_ps": 23, "percent_of_heat": 1.9}], "heat_capacity_weighted_anharmonic_linewidth_percent_of_frequency": 1.5, "cubic_forces_at_classical_thermal_displacements_percent_of_harmonic": 14, "four_phonon_percent_of_heat_carrying_phonons_scattering": 8, "tunnelling_percent_of_conductivity": 10}, "structure": {"cell": {"a": 9.913, "b": 8.987, "c": 5.466, "beta": 106.07}, "sites": [["Ca", "2a", 0, 0, 0], ["Ca", "2b", 0, 0.3779, 0.5], ["Sc", "2a", 0, 0.5903, 0], ["Sc", "2b", 0, 0.7828, 0.5], ["Al", "4c", 0.2109, 0.094, 0.5172], ["Si", "4c", 0.2071, 0.2777, 0.0146], ["O", "4c", 0.1062, 0.5935, 0.3822], ["O", "4c", 0.121, 0.7755, 0.8963], ["O", "4c", 0.1291, 0.9283, 0.4081], ["O", "4c", 0.1386, 0.4386, 0.9254], ["O", "4c", 0.146, 0.1709, 0.7626], ["O", "4c", 0.1475, 0.2117, 0.2439]], "relaxed_in": "r²SCAN", "starting_structure": "a calculated one from the Alexandria database"}, "ground_state": {"method": "r²SCAN", "program": "dft", "energy_above_hull_meV_per_atom": 12, "magnetic_order": "none"}, "notes_on_the_results": {"notes": ["The direction of the lowest principal value lies along b.", "The conductivity would be 9% higher without four-phonon scattering, and unchanged in the relaxation-time approximation.", "Our own correction for the longest sound waves, which phono3py's mesh samples poorly, gives 15% of the conductivity.", "The grains' walls are taken to scatter every phonon. The conductivity in grains includes 0.59 W/(m K) of tunnelling, which was calculated again with the walls' scattering added to the modes' widths. The values by axis within one grain include tunnelling.", "Tunnelling isn't calculated again for the mean values without four-phonon scattering and with one isotope of each element, but is held at 0.58 W/(m K).", "By the fitted force constants, the lowest optical mode at Γ is 109 cm⁻¹, with 72% of its kinetic energy on Ca (39% on Ca2 and 33% on Ca1) and 11% on O; and the lowest mode of the waves that double the cell, at q = (1/2, 1/2, 0), is 83 cm⁻¹, with 30% of its kinetic energy on Ca (17% on Ca2 and 13% on Ca1), 29% on O, 21% on Sc (11% on Sc2 and 10% on Sc1) and 11% on Al. A mode can be low because its atoms are heavy, so these shares needn't show which atom is held most loosely.", "A separate calculation of its harmonic spectrum, by frozen waves, found no imaginary mode at its own wavevectors."]}, "run_times": {"this_property": ["Drawing of randomly displaced supercells: 3 s on 4 vCPUs (AMD EPYC).", "r²SCAN single point, 124 runs: from 5 s (60 atoms, 2×2×2 k-mesh) to 28 s (100 atoms, 2×2×2 k-mesh) on 16 vCPUs (AMD EPYC), summing to 25 min.", "r²SCAN single point, 22 runs: from 16 s (60 atoms, 4 k-points) to 25 s (100 atoms, 2 k-points) on 4 vCPUs (AMD EPYC), summing to 7.8 min.", "r²SCAN DFPT permittivity and Born charges with their ground state (20 atoms, 45 k-points, further k-points of its own for the field's response): 16 s on 16 vCPUs (AMD EPYC).", "phono3py and FourPhonon, phonon Boltzmann transport with three-phonon scattering and randomly sampled four-phonon processes, after a fit of force constants to given forces (20 atoms, 350 three-phonon q-points): 11 min on 16 vCPUs (AMD EPYC).", "Together these used 10 vCPU-hours."]}}